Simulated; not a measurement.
{"formula": "Li2O", "space_group": "Fm-3m", "property": "point defect", "of": {"defect": "interstitial Li"}, "method": {"name": "r²SCAN supercell at one k-point, searched from several starting structures in PBEsol, corrected for its size, and set against HSE06's band edges", "program": "VASP 6.6.1, with our DFT code for the band edges and the permittivity, and pydefect 0.10.1 for the correction", "known_error": "This sort of defect wasn't checked systematically, but donors' levels deeper than 0.1 eV were 0.4 eV from measured ones on average, and anion vacancies' 0.6 eV; formation energies were 0.5 eV off for Schottky and Frenkel pairs, nearly all in halides, and a like calculation of neutral oxygen vacancies was 0.8 eV off."}, "notes": ["Charges from +1 to −1 were calculated, in a supercell of 81 atoms whose images lie 9.7 Å apart. There, at one mean-value k-point, away from Γ, VASP relaxed three defect structures with PBEsol, and then, with r²SCAN, the best at each charge that the defect held. A relaxation stops, often at its first step in the second functional, once it is predicted to gain under 4 meV more in the first or 8 meV in the second, and that gain is counted. One that runs out of steps may have up to 50 meV left. The size correction (after Kumagai and Oba) uses a static permittivity of 7.0.", "The remaining notes are on the crystal's structure and ground state.", "The gap in r²SCAN is typically 20 to 30% too narrow, by our tests."], "caution": "Some of these results are doubtful; see the notes after them.", "structure": {"cell": {"a": 4.573}, "sites": [["Li", "8c", 0.25, 0.25, 0.25], ["O", "4a", 0, 0, 0]], "relaxed_in": "r²SCAN", "starting_structure": "a measured one from the Crystallography Open Database"}, "values": {"host_band_gap_eV": 6.66, "stable_charges": [1, 0], "transition_levels": [{"charges": "+1/0", "above_valence_band_eV": 6.51, "below_conduction_band_eV": 0.14, "kind": "shallow donor"}], "formation_energy_with_fermi_level_at_valence_band_top_eV": {"+1": -2.44, "0": 4.08}, "formation_energy_with_fermi_level_in_mid_gap_eV": 0.89, "growth_for_these_energies": {"favours_the_defect": "most", "chemical_potentials_from_elements_at_0_K_eV": {"Li": 0.0}, "in_equilibrium_with": ["elemental Li"]}, "opposite_growth": {"chemical_potentials_from_elements_at_0_K_eV": {"Li": -2.42}, "in_equilibrium_with": ["O₂ gas at 1000 K and 1 bar"], "adds_to_formation_energy_eV": 2.42}}, "ground_state": {"method": "r²SCAN", "program": "our DFT code", "energy_above_hull_meV_per_atom": 0, "magnetic_order": "none"}, "notes_on_the_results": {"notes": ["Aligned by the mean electrostatic potential, HSE06's valence-band top lies 0.82 eV below r²SCAN's, and its conduction-band bottom 0.08 eV above r²SCAN's, whose gap is 5.76 eV with the supercell's settings. Unless it is said below, a deep level stays put while those edges move, so its depth changes by that edge's shift.", "The level (+1/0) is shallow: no deeper state of its electron was found by a search that began in PBEsol, and a hydrogen-like model with a calculated band mass of 0.52 free-electron masses binds it by roughly 0.14 eV.", "At a charge of +1, it has 8 Li at 2.10 to 2.13 Å and 6 O at 2.17 to 2.22 Å.", "O₂ is taken as no richer than at 1000 K and 1 bar, and all else is at 0 K. With the Fermi level less than 2.44 eV above the valence-band top its energy is below zero, so it would form until it had pushed the Fermi level back.", "Only the nearest neighbours are listed, so longer bonds may be left out. HSE06 often makes so wide a gap too narrow, by a few tenths of an eV or, in the widest, by over 2 eV, so levels may lie further from one edge or both than is given, and one just inside the true gap may be missed. The edges' error also passes into the formation energies of charged states, and of those with a shallow or localised carrier."]}, "run_times": {"this_property": ["Our DFT code, r²SCAN single point (3 atoms, 7×7×7 k-mesh): 1 s on 4 vCPUs (AMD EPYC).", "Our DFT code, HSE06 single point with band energies (3 atoms, 6×6×6 k-mesh, bands at 1 k-point): 3 s on 16 vCPUs (Intel Xeon).", "Our DFT code, r²SCAN single point with band energies (3 atoms, 9×9×9 k-mesh, bands at 4 k-points): 1 s on 4 vCPUs (AMD EPYC).", "Our DFT code, r²SCAN DFPT Γ-point phonons, permittivity and Born charges with their ground state (3 atoms, 7×7×7 k-mesh): 3 s on 4 vCPUs (AMD EPYC).", "pydefect, finite-size charge corrections, 3 runs: 2 s each on 4 vCPUs (Intel Xeon), summing to 6 s.", "Its runs, timed or not, include those on the perfect crystal, and any on an element, but not those behind its hull of competing phases."]}}